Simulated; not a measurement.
{"formula": "Hf2Pt2GaSb", "space_group": "I-42d", "property": "band gap", "method": {"name": "HSE06, without phonons or spin–orbit coupling, but for the values that name the coupling", "program": "dft", "known_error": "In our tests on nine compounds of Pd, Pt or Ir without moments, none an oxide, fluoride or chloride, HSE06 missed the measured gap by 0.3 eV on average, either way."}, "notes": ["The change that spin–orbit coupling makes to the gap is from HSE06 made self-consistent with it."], "values": {"band_gap_eV": 1.3, "gap_type": "direct", "valence_top_at": "Γ", "conduction_bottom_at": "Γ", "least_direct_gap_eV": 1.3, "band_gap_with_spin_orbit_eV": 1.19, "least_direct_gap_with_spin_orbit_eV": 1.19}, "structure": {"cell": {"a": 6.26, "c": 12.493}, "sites": [["Hf", "8c", 0, 0, 0.2443], ["Pt", "8d", 0.245, 0.25, 0.125], ["Ga", "4a", 0, 0, 0], ["Sb", "4b", 0, 0, 0.5]], "relaxed_in": "r²SCAN", "starting_structure": "a calculated one from the Open Quantum Materials Database"}, "ground_state": {"method": "r²SCAN", "program": "dft", "energy_above_hull_meV_per_atom": 0, "band_gap_eV": 1.11, "band_gap_with_spin_orbit_eV": 1.0, "magnetic_order": "none"}, "run_times": {"this_property": ["HSE06 single point with band energies, 2 runs (12 atoms): 34 s (16 k-points, bands at 2 k-points) and 2.0 min (75 k-points, bands at 5 k-points) on 16 vCPUs (AMD EPYC).", "HSE06+SOC single point with band energies (12 atoms, 16 k-points, bands at 2 k-points): 2.9 min on 32 vCPUs (AMD EPYC).", "Together these used 2.2 vCPU-hours."]}}